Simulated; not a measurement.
{"formula": "LaCuO3", "space_group": "Ama2", "property": "shifts of the vibrations at Γ with pressure", "method": {"name": "harmonic modes at Γ, from force constants by perturbation theory in r²SCAN, in cells with 2% less and more volume, with the shape and atoms relaxed", "program": "The DFT code, with our own scripts for the modes and their slopes", "known_error": "In our tests on 14 insulators without moments, half of 62 measured slopes, all under 10 cm⁻¹ per GPa, were met within 0.4, and nine in ten within 1.1."}, "notes": ["A Grüneisen parameter is −d ln ν/d ln V, and a slope is that times the frequency over the bulk modulus, both at zero pressure and 0 K.", "In our tests, two codes' Grüneisen parameters differed by up to 0.15 for lines above 170 cm⁻¹, and mostly by up to 0.4 for those from 90 to 150, and none under 90 was compared. For a line near 90 cm⁻¹ that pressure softens fast, they were −5.9 and −4.4.", "Polar modes are taken at their transverse frequencies.", "The remaining notes are on the crystal's structure and ground state.", "In our tests on oxides and fluorides of Cu or Ag that is beyond divalent, the gap in r²SCAN was typically 45 to 65% narrower than HSE06's, which may itself be too wide."], "structure": {"cell": {"a": 5.423, "b": 12.742, "c": 4.024}, "sites": [["La", "4b", 0.25, 0.1642, 0], ["Cu", "4b", 0.25, 0.4239, 0.1439], ["O", "4a", 0, 0, 0.8568], ["O", "8c", 0.0178, 0.3345, 0.9909]], "relaxed_in": "r²SCAN", "starting_structure": "a calculated one from the Alexandria database"}, "values": {"highest_mode_slope_cm-1_per_GPa": 5.3, "highest_mode_gruneisen_parameter": 0.98, "least_gruneisen_parameter_of_modes_from_50_cm-1": 0.65, "modes": [{"frequency_cm-1": 110, "symmetry": "B2", "allowed_in": "Raman and infrared", "gruneisen_parameter": 1.1, "slope_cm-1_per_GPa": 0.9, "kinetic_energy_and_motion": "La 92%"}, {"frequency_cm-1": 127, "symmetry": "A1", "allowed_in": "Raman and infrared", "gruneisen_parameter": 0.7, "slope_cm-1_per_GPa": 0.7, "kinetic_energy_and_motion": "La 68%, Cu 21%"}, {"frequency_cm-1": 131, "symmetry": "A2", "allowed_in": "Raman", "gruneisen_parameter": 1.1, "slope_cm-1_per_GPa": 1.2, "kinetic_energy_and_motion": "La 63%, O 20%, Cu 18%"}, {"frequency_cm-1": 153, "symmetry": "A1", "allowed_in": "Raman and infrared", "gruneisen_parameter": 2.0, "slope_cm-1_per_GPa": 2.5, "kinetic_energy_and_motion": "La 64%, Cu 29%"}, {"frequency_cm-1": 179, "symmetry": "B1", "allowed_in": "Raman and infrared", "gruneisen_parameter": 1.67, "slope_cm-1_per_GPa": 2.4, "kinetic_energy_and_motion": "La 40%, Cu 37%, O 23%"}, {"frequency_cm-1": 180, "symmetry": "B2", "allowed_in": "Raman and infrared", "gruneisen_parameter": 1.0, "slope_cm-1_per_GPa": 1.5, "kinetic_energy_and_motion": "Cu 69%, La 25%"}, {"frequency_cm-1": 195, "symmetry": "B2", "allowed_in": "Raman and infrared", "gruneisen_parameter": 1.62, "slope_cm-1_per_GPa": 2.6, "kinetic_energy_and_motion": "Cu 51%, La 25%, O 24%"}, {"frequency_cm-1": 197, "symmetry": "A2", "allowed_in": "Raman", "gruneisen_parameter": 1.59, "slope_cm-1_per_GPa": 2.6, "kinetic_energy_and_motion": "O 55%, La 34%"}, {"frequency_cm-1": 217, "symmetry": "A1", "allowed_in": "Raman and infrared", "gruneisen_parameter": 1.05, "slope_cm-1_per_GPa": 1.9, "kinetic_energy_and_motion": "Cu 53%, O 39%"}, {"frequency_cm-1": 248, "symmetry": "B1", "allowed_in": "Raman and infrared", "gruneisen_parameter": 2.07, "slope_cm-1_per_GPa": 4.2, "kinetic_energy_and_motion": "O 96%"}, {"frequency_cm-1": 259, "symmetry": "A2", "allowed_in": "Raman", "gruneisen_parameter": 2.1, "slope_cm-1_per_GPa": 4.4, "kinetic_energy_and_motion": "O 92%"}, {"frequency_cm-1": 281, "symmetry": "B1", "allowed_in": "Raman and infrared", "gruneisen_parameter": 1.44, "slope_cm-1_per_GPa": 3.3, "kinetic_energy_and_motion": "O 98%"}, {"frequency_cm-1": 305, "symmetry": "A1", "allowed_in": "Raman and infrared", "gruneisen_parameter": 1.3, "slope_cm-1_per_GPa": 3.2, "kinetic_energy_and_motion": "O 72%, Cu 24%"}, {"frequency_cm-1": 316, "symmetry": "B2", "allowed_in": "Raman and infrared", "gruneisen_parameter": 0.92, "slope_cm-1_per_GPa": 2.4, "kinetic_energy_and_motion": "O 89%"}, {"frequency_cm-1": 353, "symmetry": "A2", "allowed_in": "Raman", "gruneisen_parameter": 0.88, "slope_cm-1_per_GPa": 2.5, "kinetic_energy_and_motion": "O 58%, Cu 40%"}, {"frequency_cm-1": 395, "symmetry": "A2", "allowed_in": "Raman", "gruneisen_parameter": 0.84, "slope_cm-1_per_GPa": 2.7, "kinetic_energy_and_motion": "O 100%"}, {"frequency_cm-1": 414, "symmetry": "B2", "allowed_in": "Raman and infrared", "gruneisen_parameter": 0.98, "slope_cm-1_per_GPa": 3.3, "kinetic_energy_and_motion": "O 84%, Cu 15%"}, {"frequency_cm-1": 424, "symmetry": "B1", "allowed_in": "Raman and infrared", "gruneisen_parameter": 1.14, "slope_cm-1_per_GPa": 3.9, "kinetic_energy_and_motion": "O 90%"}, {"frequency_cm-1": 444, "symmetry": "A1", "allowed_in": "Raman and infrared", "gruneisen_parameter": 0.65, "slope_cm-1_per_GPa": 2.4, "kinetic_energy_and_motion": "O 92%"}, {"frequency_cm-1": 471, "symmetry": "A1", "allowed_in": "Raman and infrared", "gruneisen_parameter": 0.81, "slope_cm-1_per_GPa": 3.1, "kinetic_energy_and_motion": "O 75%, Cu 25%"}, {"frequency_cm-1": 512, "symmetry": "B1", "allowed_in": "Raman and infrared", "gruneisen_parameter": 1.19, "slope_cm-1_per_GPa": 5.0, "kinetic_energy_and_motion": "O 99%; stretches Cu–O"}, {"frequency_cm-1": 513, "symmetry": "B2", "allowed_in": "Raman and infrared", "gruneisen_parameter": 0.81, "slope_cm-1_per_GPa": 3.4, "kinetic_energy_and_motion": "O 97%"}, {"frequency_cm-1": 581, "symmetry": "B1", "allowed_in": "Raman and infrared", "gruneisen_parameter": 1.16, "slope_cm-1_per_GPa": 5.5, "kinetic_energy_and_motion": "O 74%, Cu 26%; stretches Cu–O"}, {"frequency_cm-1": 593, "symmetry": "A2", "allowed_in": "Raman", "gruneisen_parameter": 1.04, "slope_cm-1_per_GPa": 5.0, "kinetic_energy_and_motion": "O 77%, Cu 23%; stretches Cu–O"}, {"frequency_cm-1": 609, "symmetry": "B2", "allowed_in": "Raman and infrared", "gruneisen_parameter": 0.91, "slope_cm-1_per_GPa": 4.5, "kinetic_energy_and_motion": "O 90%; stretches Cu–O"}, {"frequency_cm-1": 637, "symmetry": "B2", "allowed_in": "Raman and infrared", "gruneisen_parameter": 1.09, "slope_cm-1_per_GPa": 5.6, "kinetic_energy_and_motion": "O 89%; stretches Cu–O"}, {"frequency_cm-1": 663, "symmetry": "A1", "allowed_in": "Raman and infrared", "gruneisen_parameter": 0.98, "slope_cm-1_per_GPa": 5.3, "kinetic_energy_and_motion": "O 85%; stretches Cu–O"}], "bulk_modulus_GPa": 123, "percent_change_of_axes_for_1_percent_of_volume": {"a": 0.18, "b": 0.32, "c": 0.5}}, "ground_state": {"method": "r²SCAN", "program": "dft", "energy_above_hull_meV_per_atom": 23, "magnetic_order": "none"}, "notes_on_the_results": {"notes": ["A separate calculation of its harmonic spectrum, by frozen waves, found no imaginary mode at its own wavevectors.", "The remaining notes are on the crystal's structure and ground state.", "The crystal lies 23 meV per atom above another structure of this formula, a measured one (COD 1551940) in space group R-3c."]}, "run_times": {"this_property": ["r²SCAN relaxation in a fixed cell, 6 runs (10 atoms, 270 k-points): from 11 s (2 steps) to 19 s (4 steps) on 16 vCPUs (AMD EPYC), summing to 92 s.", "r²SCAN DFPT Γ-point phonons with their ground state, 3 runs (10 atoms, 162 k-points): 26 to 50 s each on 16 vCPUs, summing to 2.0 min.", "Together these used 56 vCPU-minutes."]}}